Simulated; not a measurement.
{"formula": "La3Ga5O12", "space_group": "Ia-3d", "property": "phonon spectrum", "method": {"name": "harmonic phonons by finite displacements in r²SCAN", "program": "The DFT code for the forces and phonopy 4.13 for the interpolation, with our own scripts for the force constants and sums", "known_error": "In our tests of r²SCAN on insulators without moments, the highest optical frequency at Γ, without any longitudinal shift, was typically 1.3% from the measured one (91 crystals) and the entropy at 298 K 1.2% (62), with nine in ten within about 6 and 4%, but one soft polar mode was 30% too low."}, "notes": ["The force constants are from frozen waves at 3 distinct wavevectors, on a superlattice that is at least 21 Å across.", "The LO–TO splitting is from Born charges and ε∞ found by perturbation theory with r²SCAN.", "The sums over the modes are given whether or not the crystal survives to each temperature, and leave out anharmonicity and thermal expansion.", "An instability between the calculated wavevectors could be missed, as could a weak one to a uniform strain.", "The Debye temperature is that of a Debye spectrum with the same mean frequency, and can lie far from the usual one, which rests on the sound waves.", "The dispersion's lines are in the reciprocal axes of the conventional cell, and run from Γ up to the wave that doubles the primitive cell. A point with * is interpolated, which is least sure for the lowest branches, and can make a real mode imaginary. At ζ = 0 the longitudinal modes have their shift for that direction. Only the lowest and the highest modes are listed, and … stands for the rest.", "The remaining notes are on the crystal's structure and ground state.", "The gap in r²SCAN is typically 20 to 30% too narrow, by our tests."], "values": {"has_imaginary_modes": false, "highest_frequency_cm-1": 698, "optical_frequencies_at_gamma_cm-1": [83, 83, 83, 86, 86, 86, 101, 101, 101, 102, 102, 102, 108, 108, 108, 108, 108, 110, 110, 110, 112, 115, 115, 115, 121, 123, 123, 123, 137, 137, 140, 140, 140, 143, 143, 143, 145, 145, 145, 157, 157, 157, 157, 157, 157, 162, 162, 169, 169, 169, 175, 175, 175, 178, 178, 178, 187, 187, 187, 189, 189, 189, 204, 212, 214, 214, 214, 217, 217, 219, 219, 219, 223, 223, 223, 230, 230, 230, 235, 235, 235, 244, 246, 246, 246, 254, 254, 262, 262, 266, 266, 266, 268, 270, 270, 270, 278, 278, 278, 284, 284, 298, 300, 304, 304, 304, 307, 307, 307, 309, 309, 309, 320, 320, 320, 320, 320, 328, 329, 329, 329, 332, 332, 332, 333, 333, 333, 333, 333, 334, 334, 334, 338, 338, 338, 339, 339, 339, 341, 341, 341, 343, 354, 354, 354, 367, 372, 372, 372, 381, 381, 388, 388, 393, 393, 393, 407, 407, 407, 432, 432, 432, 432, 437, 437, 439, 439, 439, 456, 456, 456, 464, 464, 464, 468, 468, 468, 471, 471, 476, 476, 476, 480, 480, 480, 497, 497, 505, 519, 524, 524, 524, 542, 542, 542, 542, 542, 542, 551, 551, 551, 561, 561, 561, 569, 569, 569, 579, 579, 589, 589, 606, 606, 606, 624, 624, 624, 625, 625, 625, 644, 644, 663, 663, 674, 674, 674, 674, 675, 677, 677, 677, 692, 695, 695, 695, 698], "frequencies_at_zone_boundary_cm-1": {"N": [60, 60, 63, 63, 86, 86, 88, 88, 91, 91, 94, 94, 96, 96, 98, 98, 109, 109, 113, 113, 114, 114, 116, 116, 120, 120, 123, 123, 128, 128, 130, 130, 130, 130, 133, 133, 142, 142, 144, 144, 145, 145, 153, 153, 157, 157, 159, 159, 161, 161, 164, 164, 170, 170, 172, 172, 176, 176, 179, 179, 190, 190, 192, 192, 204, 204, 207, 207, 210, 210, 214, 214, 218, 218, 220, 220, 225, 225, 228, 228, 231, 231, 234, 234, 247, 247, 254, 254, 256, 256, 264, 264, 270, 270, 272, 272, 276, 276, 278, 278, 289, 289, 291, 291, 294, 294, 298, 298, 301, 301, 308, 308, 315, 315, 316, 316, 320, 320, 322, 322, 323, 323, 325, 325, 326, 326, 331, 331, 333, 333, 333, 333, 334, 334, 338, 338, 340, 340, 343, 343, 346, 346, 350, 350, 351, 351, 358, 358, 358, 358, 359, 359, 383, 383, 384, 384, 406, 406, 409, 409, 418, 418, 424, 424, 429, 429, 440, 440, 446, 446, 455, 455, 462, 462, 466, 466, 468, 468, 471, 471, 475, 475, 481, 481, 482, 482, 486, 486, 490, 490, 498, 498, 527, 527, 535, 535, 536, 536, 546, 546, 550, 550, 552, 552, 560, 560, 564, 564, 577, 577, 578, 578, 588, 588, 607, 607, 619, 619, 639, 639, 644, 644, 650, 650, 655, 655, 659, 659, 669, 669, 669, 669, 683, 683, 691, 691, 691, 691, 697, 697], "H": [77, 77, 77, 77, 77, 77, 77, 77, 77, 77, 77, 77, 104, 104, 104, 104, 104, 104, 108, 108, 108, 108, 122, 122, 122, 122, 136, 136, 136, 136, 136, 136, 139, 139, 139, 139, 139, 139, 145, 145, 145, 145, 145, 145, 157, 157, 165, 165, 166, 166, 166, 166, 169, 169, 169, 169, 169, 169, 181, 181, 181, 181, 181, 181, 189, 189, 217, 217, 217, 217, 217, 217, 223, 223, 223, 223, 223, 223, 226, 226, 234, 234, 234, 234, 246, 246, 246, 246, 246, 246, 268, 268, 268, 268, 268, 268, 288, 288, 288, 288, 288, 288, 295, 295, 305, 305, 305, 305, 305, 305, 307, 307, 307, 307, 313, 313, 313, 313, 313, 313, 322, 322, 322, 322, 329, 329, 329, 329, 329, 329, 332, 332, 336, 336, 336, 336, 336, 336, 343, 343, 343, 343, 343, 343, 345, 345, 364, 364, 364, 364, 372, 372, 372, 372, 372, 372, 418, 418, 418, 418, 418, 418, 428, 428, 428, 428, 428, 428, 450, 450, 450, 450, 469, 469, 469, 469, 469, 469, 473, 473, 476, 476, 476, 476, 476, 476, 492, 492, 492, 492, 492, 492, 523, 523, 523, 523, 542, 542, 542, 542, 562, 562, 562, 562, 562, 562, 564, 564, 564, 564, 564, 564, 611, 611, 611, 611, 611, 611, 614, 614, 660, 660, 660, 660, 660, 660, 665, 665, 665, 665, 665, 665, 672, 672, 692, 692, 692, 692, 692, 692]}, "dispersion_cm-1": {"(ζ, 0, 0)": {"ζ = 0": [0, 0, 0, 83, 83, 83, 86, 86, 86, 101, 101, 101, 102, 102, 102, 108, 108, 108, 108, 108, 110, 110, 111, 112, 115, 115, 118, 121, 123, 123, 123, "…", 675, 677, 677, 677, 692, 695, 695, 695, 698], "ζ = 1/2*": [44, 44, 80, 81, 81, 82, 84, 84, 86, 87, 92, 94, 94, 98, 98, 101, 102, 105, 107, 107, 114, 114, "…", 688, 691, 693, 693, 695, 697], "ζ = 1": [77, 77, 77, 77, 77, 77, 77, 77, 77, 77, 77, 77, 104, 104, 104, 104, 104, 104, 108, 108, 108, 108, 122, 122, 122, 122, 136, 136, 136, 136, 136, 136, 139, 139, 139, 139, 139, 139, 145, 145, 145, 145, 145, 145, 157, 157, 165, 165, 166, 166, 166, 166, 169, 169, 169, 169, 169, 169, 181, 181, 181, 181, 181, 181, 189, 189, 217, 217, 217, 217, 217, 217, "…", 614, 614, 660, 660, 660, 660, 660, 660, 665, 665, 665, 665, 665, 665, 672, 672, 692, 692, 692, 692, 692, 692]}, "(ζ, ζ, 0)": {"ζ = 0": [0, 0, 0, 83, 83, 83, 86, 86, 86, 101, 101, 101, 102, 102, 102, 108, 108, 108, 108, 108, 110, 110, 111, 112, 115, 115, 118, 121, 123, 123, 123, "…", 675, 677, 677, 677, 692, 695, 695, 695, 698], "ζ = 1/4*": [32, 32, 59, 79, 82, 85, 85, 85, 88, 94, 97, 98, 98, 99, 100, "…", 692, 693, 694, 696, 698], "ζ = 1/2": [60, 60, 63, 63, 86, 86, 88, 88, 91, 91, 94, 94, 96, 96, 98, 98, 109, 109, 113, 113, 114, 114, 116, 116, 120, 120, 123, 123, 128, 128, "…", 669, 669, 669, 669, 683, 683, 691, 691, 691, 691, 697, 697]}, "(ζ, ζ, ζ)": {"ζ = 0": [0, 0, 0, 83, 83, 83, 86, 86, 86, 101, 101, 101, 102, 102, 102, 108, 108, 108, 108, 108, 110, 110, 111, 112, 115, 115, 118, 121, 123, 123, 123, "…", 675, 677, 677, 677, 692, 695, 695, 695, 698], "ζ = 1/2*": [69, 69, 69, 69, 78, 78, 78, 78, 95, 95, 95, 95, 96, 96, 96, 96, 112, 112, 112, 112, 122, 122, 122, 122, 124, 124, 124, 124, 130, 130, 130, 130, 136, 136, 136, 136, 138, 138, 138, 138, 141, 141, 141, 141, 157, 157, 157, 157, 161, 161, 161, 161, 166, 166, 166, 166, 178, 178, 178, 178, "…", 652, 652, 652, 652, 653, 653, 653, 653, 665, 665, 665, 665, 688, 688, 688, 688, 695, 695, 695, 695], "ζ = 1": [77, 77, 77, 77, 77, 77, 77, 77, 77, 77, 77, 77, 104, 104, 104, 104, 104, 104, 108, 108, 108, 108, 122, 122, 122, 122, 136, 136, 136, 136, 136, 136, 139, 139, 139, 139, 139, 139, 145, 145, 145, 145, 145, 145, 157, 157, 165, 165, 166, 166, 166, 166, 169, 169, 169, 169, 169, 169, 181, 181, 181, 181, 181, 181, 189, 189, 217, 217, 217, 217, 217, 217, "…", 614, 614, 660, 660, 660, 660, 660, 660, 665, 665, 665, 665, 665, 665, 672, 672, 692, 692, 692, 692, 692, 692]}}, "density_of_states": {"bin_width_cm-1": 40, "percent_of_modes": [0, 2, 8, 10, 7, 8, 6, 8, 13, 3, 5, 7, 3, 5, 4, 3, 5, 3]}, "mean_frequency_cm-1": 339, "mean_frequency_by_element_cm-1": {"La": 146, "Ga": 236, "O": 430}, "debye_temperature_of_the_mean_frequency_K": 650, "widest_gap_cm-1": 0, "zero_point_energy_meV_per_atom": 63.0, "vibrational_free_energy_meV_per_atom": {"50 K": 63, "100 K": 61, "200 K": 52, "298 K": 36, "600 K": -52, "1000 K": -225}, "vibrational_entropy_J_per_K_mol_atoms": {"50 K": 1.1, "100 K": 4.6, "200 K": 12.7, "298 K": 19.8, "600 K": 35.0, "1000 K": 47.2}, "isochoric_heat_capacity_J_per_K_mol_atoms": {"50 K": 2.7, "100 K": 7.9, "200 K": 15.7, "298 K": 19.6, "600 K": 23.3, "1000 K": 24.3}, "isochoric_specific_heat_at_298_K_J_per_g_K": 0.409, "mean_on_site_force_constant_N_per_m": {"La": 220, "Ga": 296, "O": 195}, "rms_displacement_along_one_axis_at_298_K_Å": {"La": 0.066, "Ga": 0.064, "O": 0.074}, "rms_displacement_along_one_axis_at_0_K_Å": {"La": 0.032, "Ga": 0.036, "O": 0.054}}, "structure": {"cell": {"a": 12.662}, "sites": [["La", "24c", 0.125, 0, 0.25], ["Ga", "16a", 0, 0, 0], ["Ga", "24d", 0.375, 0, 0.25], ["O", "96h", 0.0314, 0.0498, 0.6478]], "relaxed_in": "r²SCAN", "starting_structure": "a calculated one from the Materials Project"}, "ground_state": {"method": "r²SCAN", "program": "dft", "energy_above_hull_meV_per_atom": 0, "magnetic_order": "none"}, "notes_on_the_results": {"notes": ["The optical frequencies at Γ are without the shift of the longitudinal modes, which takes none above the highest.", "The zone's boundary is listed only where a wave doubles the cell. The softest mode there has 54% of its kinetic energy on La, 31% on Ga and 15% on O, and moves the atoms mostly across the wavevector. La moves furthest.", "The spectrum has no gap wider than 6 cm⁻¹."]}, "run_times": {"this_property": ["r²SCAN single point, 19 runs: from 35 s (80 atoms, 16 k-points) to 1.9 min (160 atoms, 2×2×2 k-mesh) on 16 vCPUs (AMD EPYC), summing to 21 min.", "r²SCAN single point, 31 runs (160 atoms, 8 k-points): 48 s to 1.8 min each on 16 vCPUs, summing to 45 min.", "r²SCAN DFPT permittivity and Born charges with their ground state (80 atoms, 3×3×3 k-mesh, further k-points of its own for the field's response): 2.5 min on 16 vCPUs (AMD EPYC).", "phonopy, phonon spectrum and thermal properties from given force constants (80 atoms): 13 s on 4 vCPUs (AMD EPYC).", "phonopy, phonon density of states from given force constants (80 atoms): 5 s on 4 vCPUs (AMD EPYC).", "phonopy, phonon dispersion from given force constants (80 atoms): 4 s on 4 vCPUs (AMD EPYC).", "Together these used 18 vCPU-hours."]}}